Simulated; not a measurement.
{"formula": "Mg6Ag3Ga", "space_group": "P2_1/m", "property": "Bader charges", "method": {"name": "r²SCAN, with Bader's analysis of the density", "program": "our DFT code", "known_error": "In our tests on over 100 crystals, our DFT code's and VASP's mean charges of an element differed by 0.01 e in the median, and by about 0.3 e at most, in perchlorates, where our DFT code's match a calculation with all the electrons."}, "notes": ["Sites are numbered by element in the order of the structure's list, and are given only where an element's atoms differ by 0.05 e or more.", "A Bader charge is not an oxidation state: in a salt it's usually smaller, and in an alloy it also counts how the atoms share the space.", "Our own script averages the atoms' charges, and gives any maximum of the density on a bond between two like atoms of a non-metal or metalloid to those atoms.", "Electrons between the atoms, as in an electride, count as an atom's unless the density has a maximum there."], "structure": {"cell": {"a": 8.195, "b": 4.741, "c": 10.074, "beta": 106.3}, "sites": [["Mg", "2e", 0.0379, 0.25, 0.404], ["Mg", "2e", 0.253, 0.25, 0.9892], ["Mg", "2e", 0.347, 0.25, 0.2969], ["Mg", "2e", 0.4356, 0.25, 0.5998], ["Mg", "2e", 0.6584, 0.25, 0.1955], ["Mg", "2e", 0.8679, 0.25, 0.8045], ["Ag", "2e", 0.1477, 0.25, 0.6971], ["Ag", "2e", 0.7393, 0.25, 0.5077], ["Ag", "2e", 0.9607, 0.25, 0.1029], ["Ga", "2e", 0.5613, 0.25, 0.8892]], "relaxed_in": "r²SCAN", "starting_structure": "a calculated one from the Alexandria database"}, "values": {"mean_charges_e": {"Mg": 1.45, "Ag": -2.12, "Ga": -2.33}, "charges_of_unlike_sites_e": {"Mg1": 1.53, "Mg2": 1.52, "Mg3": 1.14, "Mg4": 1.48, "Mg5": 1.52, "Mg6": 1.51, "Ag1": -1.76, "Ag2": -2.61, "Ag3": -2.01}, "mean_basin_volumes_Å3": {"Mg": 7.3, "Ag": 35.3, "Ga": 38.2}}, "ground_state": {"method": "r²SCAN", "program": "our DFT code", "energy_above_hull_meV_per_atom": 27, "magnetic_order": "none"}, "run_times": {"this_property": ["Our DFT code, r²SCAN single point with Bader charges (20 atoms, 240 k-points): 29 s on 16 vCPUs (AMD EPYC)."]}}